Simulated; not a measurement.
{"compound": "Ga2(C4H7O2)2(Et)4", "formula": "C16H34Ga2O4", "g_per_mol": 429.9, "ligands_with_charges_guessed_from_their_bond_lengths": {"C4H7O2": "CC(=O)C(C)[O-], bound by 2 O to 2 metal atoms in the start", "Et": "C[CH2-], bound by 1 C in the start"}, "crystal": "This packing is hypothetical. The start is the measured structure of Al2(C4H7O2)2(Et)4 (at 293 K, Lewiński et al., 1999, doi:10.1039/a904176a; COD 7027569), with its Al replaced by Ga. A real crystal of the compound, if there is one, may pack or join in another way, which would probably make it less volatile. Some of its sites were disordered, and only one of each was kept. As it's used here, it's in P-1 and is made of molecules, with 2 C16H34Ga2O4 in a primitive cell.", "method": "Plane-wave PAW DFT in VASP 6.6.1, at 520 eV, without spin–orbit coupling. rev-vdW-DF2 relaxed the crystal, with its cell and in its starting symmetry unless a mode at Γ proved clearly unstable, and the free molecule. r²SCAN-D4, r²SCAN+rVV10 and, in all but the dearest crystals, PBE0-D4 are single points on those structures. The compound is taken to stay this crystal and to evaporate whole: melting, other crystal forms, the loss of a ligand and decomposition weren't calculated, so a value doesn't show that it can be sublimed. Each molecule is in a cube that keeps it over 9 Å from its images, with a dipole correction. The crystal's k-mesh is 2×2×1 for its energies, in a primitive cell of 7.1×8.8×16.8 Å, and repeats over at least 10.5 Å for its relaxation. PBE0's exact exchange is cut off at 7 Å in both phases. No other size of molecule was tried in the vapour. Its vibrations weren't calculated, so it has no vapour pressure, and the crystal's stability is untested.", "known_errors": ["In a check against measurements, rev-vdW-DF2 met our marks for enthalpies and temperatures, but missed our mark for changes between like compounds. They're mostly halides, carbonyls, cyclopentadienyls and β-diketonates, with no amide or alkoxide. Some vibrations, single points and gases' shapes were redone after its first scores.", "On 69 measured crystals the enthalpy's mean error was 13% in rev-vdW-DF2, 13% in r²SCAN-D4, 19% in r²SCAN+rVV10 and 11% in PBE0-D4, with biases of +8%, +3%, +17% and +3%. Part of that is the measurements', as two of one compound differ by 13% on average, in the 39 that have several. In rev-vdW-DF2 the change between 92 like pairs was off by 14 kJ/mol (81% of its mean size), with the right sign in 40 of the 53 changes of 10 kJ/mol or more.", "On 29, the kelvins at which a measured pressure is reached were off by 8%, 12%, 8% and 12%, in that order of methods, and the pressures by a mean 1.0, 1.6, 1.0 and 1.7 powers of ten. For the 16 metal-organics, hypothetical packings included, log10 of the calculated pressure over the measured one averaged +1.2, +1.9, +0.1 and +2.4, and 9 M(acac)3's entropies of sublimation were 12 to 20% too high, which r²SCAN+rVV10's high enthalpies offset.", "Hypothetical packings were off by 24% in 25 enthalpies and 15% in 6 temperatures, in rev-vdW-DF2. The worst temperature, ZrBr4's, was off by -44%.", "A second DFT program, our DFT code, repeated 44 early crystals' static energies on the same structures. It differed by a mean 1.5% in r²SCAN+rVV10, but was always lower in rev-vdW-DF2: by 4 to 7% for compounds with carbon, and by up to 18% for halides.", "In small crystals, 680 eV (six tested) or finer grids (five) moved the static energies by 0.6% at most. Another 3 Å on the least vacuum and the mesh's least repeat (eleven) moved them by up to 0.3%, or 2% in SbI3. A larger cell for the vibrations moved six crystals' entropies by up to 1.6%, and their lowest optical modes by up to 7%, but in 39 whose first cell had forces of over 0.04 eV/Å it moved the entropy by up to 6%, and in 17 of those a low mode by 10 to 58%. ", "For a random 30 early molecules of over 35 atoms, a longer search of the gas's shapes, from another seed, gained at most 0.6 kJ/mol (0.3% of the static energy). "], "spin": {"net_unpaired_electrons": "0", "about": "No other spin of the crystal's own molecule was calculated. The monomer's spin was chosen separately."}, "sublimation": [{"change": "Ga2(C4H7O2)2(Et)4, crystal → Ga2(C4H7O2)2(Et)4, gas", "static_energy_kJ_per_mol": {"rev-vdW-DF2": 134.2, "r²SCAN-D4": 124.8, "r²SCAN+rVV10": 138.1, "PBE0-D4": 122.6, "range": "15.5 kJ/mol, 12% of their mean size"}, "enthalpy_at_298_K_kJ_per_mol_guessed_as_2RT_less": {"rev-vdW-DF2": 129.2, "r²SCAN-D4": 119.8, "r²SCAN+rVV10": 133.2, "PBE0-D4": 117.6, "range": "15.6 kJ/mol, 12% of their mean size"}}, {"change": "1/2 Ga2(C4H7O2)2(Et)4, crystal → GaC8H17O2 (the monomer), gas", "static_energy_kJ_per_mol": {"rev-vdW-DF2": 117.2, "r²SCAN-D4": 118.1, "r²SCAN+rVV10": 126.5, "PBE0-D4": 116.8, "range": "9.7 kJ/mol, 8% of their mean size"}, "enthalpy_at_298_K_kJ_per_mol_guessed_as_2RT_less": {"rev-vdW-DF2": 112.2, "r²SCAN-D4": 113.2, "r²SCAN+rVV10": 121.6, "PBE0-D4": 111.8, "range": "9.8 kJ/mol, 9% of their mean size"}}], "parts_of_the_first_static_energy_kJ_per_mol": {"parting_the_rigid_molecules_in_rev-vdW-DF2": 140.4, "their_relaxing_in_the_gas_in_rev-vdW-DF2": -6.2, "the_D4_term_of_r²SCAN-D4": 76.9, "the_D4_term_of_PBE0-D4": 122.5}, "in_rev-vdW-DF2": {"mean_bonds_Å": {"relaxed_crystal": {"Ga–O": 2.142, "Ga–C": 1.986}, "gas": {"Ga–O": 2.171, "Ga–C": 1.982}}, "crystal": {"density_g_per_cm3": 1.388, "short_contacts_between_molecules_Å": {"O···H": 2.36, "C···H": 2.71, "H···H": 2.15}, "space_group": "P-1", "hall_symbol": "-P 1", "cell_Å_and_degrees": [7.149, 8.776, 16.823, 85.004, 86.187, 78.297], "fractional_sites": "Ga 0.6029 0.8724 0.0657; Ga 0.1487 0.4117 0.4349; O 0.7256 0.9922 0.1677; O 0.5386 0.0995 0.0400; O 0.3750 0.2033 0.4936; O 0.0824 0.4031 0.5496; C 0.7335 0.1290 0.1456; C 0.8418 0.2210 0.1897; C 0.4866 0.3543 0.0918; C 0.2502 0.9313 0.1657; C 0.9537 0.6331 0.0880; C 0.6303 0.2055 0.0716; C 0.4132 0.7977 0.1427; C 0.8700 0.7754 0.0327; C 0.3615 0.2018 0.5673; C 0.5034 0.0937 0.6184; C 0.0785 0.2201 0.6661; C 0.8721 0.2068 0.4247; C 0.4407 0.4567 0.3123; C 0.1964 0.3114 0.6073; C 0.0248 0.2779 0.3749; C 0.3628 0.5149 0.3936; H 0.9310 0.1447 0.2335; H 0.7404 0.3106 0.2213; H 0.9309 0.2833 0.1478; H 0.4118 0.4053 0.0377; H 0.5573 0.4423 0.1131; H 0.3793 0.3260 0.1379; H 0.1419 0.8909 0.2077; H 0.1754 0.9898 0.1127; H 0.3042 0.0217 0.1940; H 0.8688 0.5409 0.0888; H 0.9546 0.6639 0.1502; H 0.1024 0.5795 0.0698; H 0.7436 0.2390 0.0286; H 0.3549 0.7067 0.1167; H 0.4875 0.7403 0.1961; H 0.9578 0.8659 0.0317; H 0.8708 0.7430 0.9707; H 0.6453 0.0755 0.5872; H 0.4610 0.9788 0.6262; H 0.5084 0.1359 0.6777; H 0.9645 0.3032 0.6957; H 0.1658 0.1493 0.7125; H 0.0108 0.1436 0.6335; H 0.7988 0.1379 0.3894; H 0.7603 0.2974 0.4506; H 0.9348 0.1284 0.4752; H 0.5634 0.5081 0.2873; H 0.3308 0.4851 0.2673; H 0.4895 0.3286 0.3167; H 0.2655 0.3856 0.6421; H 0.1362 0.1858 0.3496; H 0.9603 0.3520 0.3232; H 0.3115 0.6424 0.3892; H 0.4764 0.4884 0.4370"}, "gas": {"Ga2(C4H7O2)2(Et)4": {"search": "The learned potential OrbMol-v2 relaxed 32 shaken starts, with any groups turned, and no other isomer tried. DFT relaxed the shape that it has in the crystal's start, and the potential's lowest. The first ended lower, by 0.4 kJ/mol.", "ligand_atoms_at_bonding_distance": "Ga has 2 C and 3 O (×2)", "dipole_D": 0.0, "structure_Å": "Ga -0.642 -0.434 1.404; Ga 0.642 0.434 -1.404; O 0.898 -1.884 2.653; O -0.898 1.884 -2.653; O 1.016 -0.627 0.347; O -1.016 0.627 -0.347; C 1.741 -2.327 1.872; C -1.741 2.327 -1.872; C 2.646 -3.464 2.259; C -2.646 3.464 -2.259; C 3.326 -1.317 0.179; C -3.326 1.317 -0.179; C 0.739 1.891 2.562; C -2.472 -2.408 2.607; C -0.739 -1.891 -2.562; C 2.472 2.408 -2.607; C 1.874 -1.721 0.478; C -1.874 1.721 -0.478; C -0.513 1.024 2.737; C -1.855 -1.998 1.263; C 0.513 -1.024 -2.737; C 1.855 1.998 -1.263; H 2.195 -4.035 3.080; H 3.608 -3.054 2.607; H 2.862 -4.122 1.404; H -2.195 4.035 -3.080; H -3.608 3.054 -2.607; H -2.862 4.122 -1.404; H 3.382 -0.896 -0.835; H 4.012 -2.174 0.231; H 3.654 -0.544 0.891; H -3.382 0.896 0.835; H -4.012 2.174 -0.231; H -3.654 0.544 -0.891; H 0.804 2.690 3.321; H 0.768 2.373 1.572; H 1.657 1.286 2.642; H -3.074 -1.592 3.041; H -1.694 -2.660 3.345; H -3.135 -3.285 2.514; H -0.804 -2.690 -3.321; H -0.768 -2.373 -1.572; H -1.657 -1.286 -2.642; H 3.074 1.592 -3.041; H 1.694 2.660 -3.345; H 3.135 3.285 -2.514; H 1.591 -2.544 -0.225; H -1.591 2.544 0.225; H -1.423 1.648 2.676; H -0.527 0.565 3.739; H -1.282 -2.841 0.834; H -2.640 -1.760 0.526; H 1.423 -1.648 -2.676; H 0.527 -0.565 -3.739; H 1.282 2.841 -0.834; H 2.640 1.760 -0.526"}, "GaC8H17O2 (the monomer)": {"search": "The learned potential OrbMol-v2 relaxed 40 shaken starts, with its groups turned and its ligands swung about the metal. DFT relaxed the shape that it has in the crystal's start, and the potential's lowest. The second ended lower, by 3.7 kJ/mol.", "net_unpaired_electrons": 0, "ligand_atoms_at_bonding_distance": "Ga has 2 C and 2 O", "dipole_D": 3.66, "structure_Å": "Ga -0.397 0.810 0.475; O 1.145 0.205 -0.865; O -0.720 -1.061 0.528; C 1.194 -1.039 -0.931; C 2.238 -1.702 -1.773; C -0.535 -2.857 -1.081; C -2.101 0.928 -1.919; C 1.654 0.361 2.531; C 0.182 -1.855 -0.150; C -1.724 1.730 -0.668; C 0.635 1.404 2.057; H 3.112 -1.048 -1.884; H 1.813 -1.881 -2.776; H 2.530 -2.678 -1.363; H -1.087 -2.312 -1.862; H -1.259 -3.418 -0.475; H 0.158 -3.570 -1.553; H -2.500 -0.063 -1.650; H -1.227 0.763 -2.571; H -2.866 1.441 -2.527; H 1.165 -0.601 2.754; H 2.185 0.681 3.443; H 2.422 0.169 1.764; H 0.818 -2.457 0.555; H -2.618 1.925 -0.052; H -1.322 2.720 -0.942; H -0.086 1.630 2.861; H 1.132 2.359 1.817"}}}, "run_times": ["r²SCAN single point on a molecule, to choose its spin, in VASP, 2 runs (28 to 56 atoms): 47 to 76 s each on 16 vCPUs (AMD EPYC).", "rev-vdW-DF2 relaxation of a crystal and its cell in VASP (112 atoms): 1,292 s on 16 vCPUs (AMD EPYC).", "single points on a crystal, up to r²SCAN+rVV10, in VASP (112 atoms): 375 s on 16 vCPUs (Intel Xeon).", "single points on a crystal, up to PBE0, in VASP (112 atoms): 1,727 s on 16 vCPUs (AMD EPYC).", "rev-vdW-DF2 single point on a molecule in its crystal's shape, in VASP, 2 runs (56 atoms): 146 to 158 s each on 16 vCPUs (AMD EPYC, Intel Xeon).", "a search of a molecule's shapes, with the learned potential OrbMol-v2, 3 runs (28 to 56 atoms): 44 to 222 s each on 8 vCPUs (AMD EPYC, Intel Xeon).", "rev-vdW-DF2 relaxation of a molecule in VASP, 4 runs (28 to 56 atoms): 347 to 1,608 s each on 16 vCPUs (AMD EPYC, Intel Xeon).", "single points on a molecule, up to r²SCAN+rVV10, in VASP, 2 runs (28 to 56 atoms): 236 to 593 s each on 16 vCPUs (AMD EPYC, Intel Xeon).", "single points on a molecule, up to PBE0, in VASP, 2 runs (28 to 56 atoms): 118 to 649 s each on 16 vCPUs (AMD EPYC, Intel Xeon)."]}